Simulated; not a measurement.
{"formula": "W2MnRh9", "space_group": "P4/mmm", "property": "magnetocrystalline anisotropy and orbital moments", "method": {"name": "r²SCAN with spin–orbit coupling, in the projected form, by second variation, summed by tetrahedra", "program": "dft", "known_error": "On 20 ferromagnetic metals in our tests, given their measured structures and orders, it had the measured easy direction for 16 and the anisotropy constant within a factor of two for 10, but another order can reverse its sign. r²SCAN has no unique form for spins that can tilt. On 60 random magnets with small cells, in the DFT code but with smearing, older PAW data and coarser k-meshes, the spin–orbit part in its multicollinear form, which we trust less, differed from the projected form's by a median of 21%, and had the other sign for 6. In the projected form, second variation came within 10% of self-consistent runs for 56 of the 58 of those that had both."}, "notes": ["These values belong to the calculated collinear order, which may well not be the real one, and another order would have others.", "The anisotropy field is 2K/M, the magnetic hardness is √(K/μ₀M²), and the bound on the energy product is for a coercivity as large as that field.", "With so heavy an element, second variation can be a third off a self-consistent result.", "The anisotropy is for 0 K, and includes the dipolar energy. We haven't tested the orbital moments against measurements.", "An element's sites are numbered as they come in the structure.", "The remaining notes are on the crystal's structure and ground state.", "r²SCAN can give a metal moments that are too large, or that the real one lacks, and can choose the wrong order."], "caution": "The crystal's structure or ground state is in some doubt; see the notes after the results.", "structure": {"cell": {"a": 3.831, "c": 11.461}, "sites": [["W", "2g", 0, 0, 0.3273], ["Mn", "1a", 0, 0, 0], ["Rh", "1c", 0.5, 0.5, 0], ["Rh", "2e", 0, 0.5, 0.5], ["Rh", "2h", 0.5, 0.5, 0.3354], ["Rh", "4i", 0, 0.5, 0.1713]], "relaxed_in": "r²SCAN", "starting_structure": "a calculated one from the Alexandria database"}, "values": {"anisotropy_constant_MJ_per_m3": 0.29, "anisotropy_energy_meV_per_magnetic_atom": 0.3, "easy_axis": "c", "direction_is_clear_of_the_k_point_error": true, "anisotropy_field_T": 2.7, "magnetic_hardness_parameter": 2.25, "bound_on_the_energy_product_kJ_per_m3": 14, "spin_magnetisation_T": 0.27, "orbital_moments_μB": {"spins along c": {"W": -0.008, "Mn": 0.032, "Rh1": 0.038, "Rh3": -0.002}, "spins along a": {"W": -0.003, "Mn": 0.028, "Rh1": 0.022, "Rh3": 0.0}}}, "ground_state": {"method": "r²SCAN", "program": "dft", "energy_above_hull_meV_per_atom": 2, "magnetic_order": "ferromagnetic", "kind_of_order_is_decided_in_this_method": false}, "notes_on_the_results": {"notes": ["Spin–orbit coupling is added to the collinear state by second variation. In r²SCAN the spin moments within atomic spheres are Mn 3.93 μB.", "The easy axis is c. Spins at right angles to it, along a, cost 0.303 meV per magnetic atom more, so K = 0.289 MJ/m³, to within about 0.052 from the k-points and how they are summed.", "In meV per magnetic atom, the energy along a less that along c is made of +0.378 from spin–orbit coupling in second variation with smearing, −0.010 from removing the smearing and −0.065 from the dipolar fields between the atoms (without a sample's shape). Half the change in each element's spin–orbit energy is W +0.534, Mn −0.013, Rh −0.161. That splits what two elements cause together equally between them, and would add up to the first part if second order were exact.", "Orbital moments are means over a site's atoms, projected on orthogonalised (Löwdin) atomic orbitals, in second variation, and positive where parallel to the atom's spin.", "The dipolar part is summed over the spin density of the run without spin–orbit coupling. It leaves out each atom's field on itself, taking an atom to be all the points that lie nearest to it.", "In its projected form, r²SCAN sees the spin density only along the direction that is being tested, so a tilt of the spins away from that direction has no exchange field.", "The finest k-mesh has 2,304 points. The directions' energies are summed on it by tetrahedra, which have no smearing but converge more slowly with the k-mesh. The density, the spin and orbital moments and the elements' shares have a Gaussian smearing of 0.1 eV. The PAW data and the cutoff, of 528 eV, are the defaults of the DFT code.", "The remaining notes are on the crystal's structure and ground state.", "The magnetic order is undecided, since the lowest states are too close to rank with confidence."]}, "run_times": {"this_property": ["r²SCAN single point (12 atoms, 288 k-points, spin-polarised): 66 s on 4 vCPUs (Intel Xeon).", "NumPy and SciPy, dipolar sum over the spin density: 10 s on 4 vCPUs (Intel Xeon).", "r²SCAN single point with force-theorem magnetic anisotropy, continued from the converged state (12 atoms, 288 k-points, 2,304-point k-mesh for the non-self-consistent bands, spin-polarised): 6.2 min on 4 vCPUs (Intel Xeon).", "Together these used 30 vCPU-minutes."]}}